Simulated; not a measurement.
{"formula": "La2RhGa3", "space_group": "Cm", "property": "relaxed structure and formation energy", "method": {"name": "r²SCAN", "program": "dft", "known_error": "On alloys and other crystals with few anions or none in our tests, it missed measured formation enthalpies by 0.05 eV per atom and volumes by 1.5% on average. Its competing phases and elements may have used any of our builds. Put on one zero, their energies agreed within 0.13 meV per atom in nine of ten, but about one magnetic run in fifty ended in another state."}, "notes": ["A learned potential took the relaxation's first steps, and DFT finished it. No distortion of lower symmetry was looked for, except any that an order of spins or orbitals brings, so the crystal may be unstable against one.", "The hull is built from a list of measured and predicted phases of these elements, in the same method. Most of those were relaxed by a learned potential and then loosely by DFT, which in a few left the potential's cell as it was.", "In our tests the cohesive energies of 22 transition metals missed by 0.4 eV per atom on average, and a compound carries its elements' errors in proportion.", "The states at the Fermi level are averaged over about 0.1 eV.", "A label such as La1 counts that element's sites, in the structure's order.", "The formation energy is relative to double hcp La, fcc Rh and α-Ga.", "Our list of phases has no other structure of this formula, so none was compared."], "structure": {"cell": {"a": 11.373, "b": 4.215, "c": 7.331, "beta": 129.91}, "sites": [["La", "2a", 0, 0, 0], ["La", "2a", 0.1148, 0, 0.5959], ["Rh", "2a", 0.4074, 0, 0.6166], ["Ga", "2a", 0.3615, 0, 0.2099], ["Ga", "2a", 0.7016, 0, -0.0119], ["Ga", "2a", 0.7585, 0, 0.4078]], "relaxed_in": "r²SCAN", "before_relaxation": {"source": "a calculated one from the Alexandria database", "space_group": "Cm", "cell": {"a": 10.564, "b": 4.515, "c": 7.411, "beta": 131.07}, "sites": [["La", "2a", 0, 0, 0], ["La", "2a", 0.1042, 0, 0.6081], ["Rh", "2a", 0.3888, 0, 0.5976], ["Ga", "2a", 0.3813, 0, 0.2136], ["Ga", "2a", 0.7037, 0, 0.0099], ["Ga", "2a", 0.7252, 0, 0.406]]}}, "values": {"formation_energy_eV_per_atom": -0.768, "energy_above_hull_meV_per_atom": 83, "cohesive_energy_eV_per_atom": 4.41, "band_gap_eV": 0.0, "states_at_fermi_level_per_eV_per_atom": 0.63, "unenhanced_sommerfeld_coefficient_mJ_per_K2_per_mol_of_atoms": 1.49, "density_g_per_cm3": 7.27, "volume_Å3_per_atom": 22.46, "magnetic_order": "none", "dimensions_of_bonding": 3, "is_polar": true, "nearest_neighbours_Å": {"Rh–Ga": 2.52, "Ga–Ga": 2.57, "La–Rh": 3.11, "La–Ga": 3.16}, "neighbours": {"La1": "2 Rh at 3.11 Å, 9 Ga at 3.16 to 3.52 Å and 4 La (1 at 3.67, 1 at 3.93 and 2 at 3.97 Å) [1 more Rh at 3.88 Å]", "La2": "8 Ga at 3.17 to 3.45 Å, 3 Rh (1 at 3.23 and 2 at 3.24 Å) and 4 La (1 at 3.67, 1 at 3.93 and 2 at 3.97 Å) [1 more Ga at 3.88 Å]", "Rh": "4 Ga (2 at 2.52, 1 at 2.63 and 1 at 2.68 Å) and 5 La (2 at 3.11, 1 at 3.23 and 2 at 3.24 Å)", "Ga1": "2 Ga at 2.57 Å, 1 Rh at 2.68 Å and 6 La at 3.21 to 3.52 Å [2 more Ga at 3.18 Å]", "Ga2": "3 Ga (2 at 2.57 and 1 at 2.71 Å), 1 Rh at 2.63 Å and 5 La (2 at 3.16, 2 at 3.17 and 1 at 3.34 Å)", "Ga3": "2 Rh at 2.52 Å, 1 Ga at 2.71 Å and 6 La at 3.28 to 3.45 Å [2 more Ga at 3.18 Å]"}, "lowest_mixture_of_other_formulas": [{"formula": "LaGa2", "space_group": "P6/mmm", "share_of_atoms": 0.5, "formation_energy_eV_per_atom": -0.819, "structure_is_from": "the Materials Project"}, {"formula": "LaRhGa", "space_group": "Pnma", "share_of_atoms": 0.5, "formation_energy_eV_per_atom": -0.883, "structure_is_by_analogy": true}], "energy_above_that_mixture_meV_per_atom": 83}, "notes_on_the_results": {"notes": ["No lower state came from starting with parallel or opposed spins."]}, "run_times": {"relaxation_and_ground_state": ["The learned potential PET-MAD, first guess at the structure, which DFT may not use (6 atoms): 10 s on 4 vCPUs (Intel Xeon).", "r²SCAN single point, 8 runs (6 atoms): from 13 s (240 k-points, light settings) to 34 s (240 k-points, spin-polarised, light settings) on 4 vCPUs (AMD EPYC), summing to 3.5 min.", "r²SCAN single point, 4 runs (12 atoms, spin-polarised, light settings): from 15 s (120 k-points) to 29 s (144 k-points) on 16 vCPUs (AMD EPYC), summing to 90 s.", "r²SCAN relaxation, 2 runs (6 atoms): 11 s (288 k-points, 4 steps) and 33 s (300 k-points, 14 steps) on 16 vCPUs (AMD EPYC).", "r²SCAN single point with band energies (6 atoms, 360 k-points, bands at 477 k-points): 24 s on 16 vCPUs (AMD EPYC).", "Together these used 57 vCPU-minutes."]}}